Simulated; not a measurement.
{"formula": "Mg2HfTi", "space_group": "R3m", "property": "electric field gradients and quadrupole couplings", "method": {"name": "r²SCAN", "program": "dft", "known_error": "In our tests on 74 crystals, 83 quadrupole couplings of various elements lay typically 10% from the measured ones, and within 25% four times in five, though small ones can be far off."}, "notes": ["The gradients are for atoms at rest. Vzz is the tensor's principal value of largest size. A coupling is the size of eQVzz/h, for the isotope's tabulated quadrupole moment Q (Stone, IAEA, INDC(NDS)-0833, 2021). A site's number counts its element's sites in the structure's order.", "Spin–orbit coupling is left out, which can move the gradients at and beside Hf. In our tests it moved some heavy elements' by next to nothing, and Bi's in Bi₂Se₃ by over half."], "caution": "Some of these results are doubtful; see the notes after them.", "values": {"sites": {"Mg1": {"Vzz_1e21_V_per_m2": -0.95, "asymmetry": 0.0, "isotope": "25Mg", "quadrupole_coupling_size_MHz": 4.58, "highest_NQR_line_MHz": 1.38}, "Mg2": {"Vzz_1e21_V_per_m2": -0.84, "asymmetry": 0.0, "isotope": "25Mg", "quadrupole_coupling_size_MHz": 4.06, "highest_NQR_line_MHz": 1.22}, "Hf": {"Vzz_1e21_V_per_m2": 15.9, "asymmetry": 0.0, "isotope": "177Hf", "quadrupole_coupling_size_MHz": 1298, "highest_NQR_line_MHz": 278}, "Ti": {"Vzz_1e21_V_per_m2": 3.48, "asymmetry": 0.0, "Vzz_axis": "along c", "isotope": "49Ti", "quadrupole_coupling_size_MHz": 20.8, "highest_NQR_line_MHz": 4.45}}}, "structure": {"cell": {"a": 3.115, "c": 30.146}, "sites": [["Mg", "3a", 0, 0, 0], ["Mg", "3a", 0, 0, 0.4204], ["Hf", "3a", 0, 0, 0.5786], ["Ti", "3a", 0, 0, 0.8366]], "relaxed_in": "r²SCAN", "starting_structure": "a calculated one from the Alexandria database"}, "ground_state": {"method": "r²SCAN", "program": "dft", "energy_above_hull_meV_per_atom": 84, "magnetic_order": "none"}, "notes_on_the_results": {"notes": ["At Mg1, Mg2 and Hf, a coarser mesh of k-points may change the gradient by up to a quarter, or by 0.04 × 10²¹ V/m² where it is small."]}, "run_times": {"this_property": ["r²SCAN single point with electric field gradients, 2 runs (4 atoms): 12 s (5,292 k-points) and 25 s (11,664 k-points) on 16 vCPUs (AMD EPYC)."]}}